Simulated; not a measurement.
{"property": "binding energies and charge levels of a defect pair", "host": "zinc-blende ZnSe", "formula": "ZnSe", "space_group": "F-43m", "defect": "Al on a site of Zn next to a vacancy of Se", "symbol": "Al_Zn–v_Se", "method": "The defects' values and the gaps are calculated by DFT, and not measured. The main ones are the hybrid HSE06's, with r²SCAN's beside them where those were obtained. The program is the DFT code, a plane-wave PAW code, at 420 eV, with one mean-value k-point in each supercell. In every functional the cell is held at r²SCAN's lattice, and the host's sites and the distances between them are r²SCAN's. At each charge r²SCAN relaxed many starts in the small cell (sites, bonds made or broken, spins and random moves), and the best of those in the main cell. HSE06 then relaxed the best few at the charges that might be stable, with further starts where a carrier might settle on one atom. Charged cells have Kumagai and Oba's correction (Phys. Rev. B 89, 195205), by our own code, with the static permittivity. Band edges are the perfect crystal's in the same functional, a hybrid's from a coarse mesh plus r²SCAN's change to a fine one, and they aren't shifted to the measured gap. As a check of the size, r²SCAN's lowest structures were relaxed again in the large cell. There is no spin–orbit coupling, dispersion term or vibrational energy. Each run's spin is collinear and fixed. Open shells with no net spin were tried only on dangling bonds in a covalent crystal, or where some moments had turned over by themselves. Holes on separate anions were mostly tried only with parallel spins, so their net spin is undecided.", "known_error": "Against 60 measured levels of pairs, most of them in Si and none a deep one in an oxide, this method's HSE06 missed by 0.09 eV on average and by at most 0.42, so close levels or spins may be in the wrong order, and 14 of the 60 came out metastable or at or beyond a band's edge. Against 18 measured binding energies HSE06 missed by 0.21 eV on average and by at most 0.74, nearly always binding too strongly. Other functionals' values weren't checked against measurements. Levels in wide-gap oxides and nitrides are probably less sure, since they move with the share of exact exchange. The large cell moved about 95% of r²SCAN's levels and bindings by 0.09 eV or less, though it tends to move a layered host's further. Searching 61 defects again, with three times the random moves, found a lower state in HSE06 for 5 of them, by 0.2 to 0.5 eV, and at 7 of 183 stable charges.", "definitions": "The two parts are nearest neighbours of their kinds of site, and an interstitial lies beside its partner or on an atom beside it. A binding energy is the separate parts' energy less the pair's, so it's positive where they attract. At a fixed charge the parts share it in the cheapest way that their counted states allow, which may leave a hole (h⁺) or an electron (e⁻) to the crystal. At a given Fermi level each has its own stable charge, and electrons come and go at that level. A neutral defect is the lowest of its neutral state and its charged ones with their carriers given to the crystal, at the band's edge or self-trapped. Each charge has the lowest sites, shape and spin that were found for it, so a level may join states on unlike sites. Levels are thermodynamic. Stable charges, structures and unlabelled values are HSE06's. A level at or just beyond an edge is of a localised state, and may lie inside the real gap, above all where HSE06's is too narrow. Another functional's values are for the same charges, from its own valence band, and may lie outside its own gap. They're left out where no such state was obtained in it, or its lowest isn't counted. A state isn't counted if a carrier has over 30% of its weight spread on the far half of the atoms, so shallow, hydrogen-like levels are missing, and such a donor or acceptor shows as charged across the gap. Nor is one in which the host breaks down at an extreme charge, by joining its anions with more holes than the parts bring or by further atoms leaving their sites, though most that have a milder charge's shape do count, as do most pairs with v_O at +2. Such states weren't searched in full. A state's energy is its cell's less the perfect cell's, with its electrons exchanged at the valence band's top and no reservoir for its atoms. Its nearest atoms are in Å from its middle. An atom's moment is the spin in its share of the cell, which can be a neighbour's dangling bond's. A small v is a vacancy.", "notes_with_values_in_HSE06_unless_they_name_another_method": ["Some of these results are doubtful; see the notes after them."], "band_gap_eV": {"HSE06": 2.42, "r2SCAN": 1.87}, "binding_energies": {"at_fixed_charge": [{"reaction": "Al_Zn(+1) + v_Se(+2) → Al_Zn–v_Se(+3)", "binding_eV": {"HSE06": -1.38, "r2SCAN": -1.31, "r2SCAN_in_the_large_cell": -1.31}}, {"reaction": "Al_Zn(+1) + v_Se(0) → Al_Zn–v_Se(+1)", "binding_eV": {"HSE06": -0.06, "r2SCAN": -0.03, "r2SCAN_in_the_large_cell": -0.04}}, {"reaction": "Al_Zn(+1) + v_Se(0) + 2 e⁻ → Al_Zn–v_Se(-1)", "binding_eV": {"HSE06": 0.82}}], "by_fermi_level_in_HSE06": [{"fermi_level": "the valence band's top", "reaction": "Al_Zn(+1) + v_Se(+2) → Al_Zn–v_Se(+3)", "binding_eV": {"HSE06": -1.38}}, {"fermi_level": "mid-gap", "reaction": "Al_Zn(+1) + v_Se(+2) + 2 e⁻ → Al_Zn–v_Se(+1)", "binding_eV": {"HSE06": -0.46}}, {"fermi_level": "the conduction band's bottom", "reaction": "Al_Zn(+1) + v_Se(0) + 2 e⁻ → Al_Zn–v_Se(-1)", "binding_eV": {"HSE06": 0.82}}], "between_neutral_defects_in_HSE06": {"binding_eV": {"HSE06": 0.14}, "with_their_carriers_in_the_crystal": ["Al_Zn(+1)"]}}, "stable_charges_in_HSE06": [3, 1, -1], "charge_transition_levels": [{"transition": "(+3/+1)", "above_valence_band_eV": {"HSE06": 0.75, "r2SCAN": 0.41, "r2SCAN_in_the_large_cell": 0.41}, "below_conduction_band_in_HSE06_eV": 1.67}, {"transition": "(+1/-1)", "above_valence_band_eV": {"HSE06": 1.97, "r2SCAN": 1.54, "r2SCAN_in_the_large_cell": 1.54}, "below_conduction_band_in_HSE06_eV": 0.44}], "levels_of_metastable_charges_between": [{"transition": "(+3/+2)", "above_valence_band_eV": {"HSE06": 0.84, "r2SCAN": 0.44}, "below_conduction_band_in_HSE06_eV": 1.58}, {"transition": "(+2/+1)", "above_valence_band_eV": {"HSE06": 0.66, "r2SCAN": 0.37}, "below_conduction_band_in_HSE06_eV": 1.75}, {"transition": "(+1/0)", "above_valence_band_eV": {"HSE06": 2.22, "r2SCAN": 1.75}, "below_conduction_band_in_HSE06_eV": 0.2}, {"transition": "(0/-1)", "above_valence_band_eV": {"HSE06": 1.73, "r2SCAN": 1.34}, "below_conduction_band_in_HSE06_eV": 0.69}], "parts_alone": {"Al_Zn": {"stable_charges_in_HSE06": [1], "charge_transition_levels": []}, "v_Se": {"stable_charges_in_HSE06": [2, 0], "charge_transition_levels": [{"transition": "(+2/0)", "above_valence_band_eV": {"HSE06": 1.41, "r2SCAN": 1.05, "r2SCAN_in_the_large_cell": 1.04}, "below_conduction_band_in_HSE06_eV": 1.01}], "levels_of_metastable_charges_between": [{"transition": "(+2/+1)", "above_valence_band_eV": {"HSE06": 1.88, "r2SCAN": 1.5, "r2SCAN_in_the_large_cell": 1.51}, "below_conduction_band_in_HSE06_eV": 0.53}, {"transition": "(+1/0)", "above_valence_band_eV": {"HSE06": 0.93, "r2SCAN": 0.59, "r2SCAN_in_the_large_cell": 0.58}, "below_conduction_band_in_HSE06_eV": 1.49}], "levels_at_or_just_beyond_an_edge_in_HSE06": [{"transition": "(0/-2)", "above_valence_band_eV": {"HSE06": 2.42, "r2SCAN": 1.94, "r2SCAN_in_the_large_cell": 1.94}, "below_conduction_band_in_HSE06_eV": 0.0}]}}, "states": [{"method": "HSE06", "charge": 3, "stable_for_fermi_levels_eV": [0.0, 0.75], "net_spin_μB": 0, "structure": "One Al lies 0.74 Å from a 4-fold site of Zn, with 3 Se at 2.32 Å. A 4-fold site of Se is empty, 3.19 Å from the Al.", "energy_eV": {"HSE06": 8252.295}, "of_which_Kumagai_Oba_correction_eV": 0.884, "nearest_atoms": ["Al 0.92 -0.92 0.92", "Se 1.92 -1.92 -0.92", "Se -0.92 -1.92 1.92", "Se 1.92 0.92 1.92", "Zn -2.70 2.70 0.83", "Zn -2.70 -0.83 -2.70", "Zn 0.83 2.70 -2.70"]}, {"method": "HSE06", "charge": 2, "stable_for_fermi_levels_eV": null, "net_spin_μB": 1, "structure": "One Al lies on a 4-fold site of Zn, with 3 Se at 2.43 Å. A 4-fold site of Se is empty, 2.36 Å from the Al. Its largest moments, in μB, are 0.61 on Al.", "energy_eV": {"HSE06": 8253.133}, "of_which_Kumagai_Oba_correction_eV": 0.344}, {"method": "HSE06", "charge": 1, "stable_for_fermi_levels_eV": [0.75, 1.97], "net_spin_μB": 0, "structure": "One Al lies 0.55 Å from a 4-fold site of Zn, with 3 Se at 2.47 to 2.57 Å and 1 Zn at 2.73 Å. A 4-fold site of Se is empty, 2.00 Å from the Al.", "energy_eV": {"HSE06": 8253.795}, "of_which_Kumagai_Oba_correction_eV": 0.054, "nearest_atoms": ["Al 0.51 -0.51 0.69", "Zn -1.41 1.41 0.64", "Se -0.49 -2.26 2.13", "Se 2.26 0.50 2.13", "Se 2.10 -2.10 -0.58", "Zn -2.22 -1.17 -2.38", "Zn 1.17 2.23 -2.38"], "next_state_found": {"method": "HSE06", "higher_by_eV": {"HSE06": 0.17}, "net_spin_μB": 0, "structure": "One Al lies 0.57 Å from a 4-fold site of Zn, with 3 Se at 2.48 to 2.54 Å. A 4-fold site of Se is empty, 1.91 Å from the Al."}}, {"method": "HSE06", "charge": 0, "stable_for_fermi_levels_eV": null, "net_spin_μB": 1, "structure": "One Zn lies between the sites, with 3 Se at 2.60 to 2.87 Å, 1 Zn at 2.68 Å and 1 Al at 2.75 Å. One Al lies 0.37 Å from a 4-fold site of Zn, with 3 Se at 2.46 to 2.53 Å and 1 Zn at 2.75 Å. A 4-fold site of Zn is empty, 1.10 Å from the Zn and 3.63 Å from the Al. A 4-fold site of Se is empty, 1.43 Å from the Zn and 2.17 Å from the Al. The two empty sites are 2.45 Å apart. Those two atoms are 2.75 Å apart. Its largest moments, in μB, are 0.24 on Al, 0.23 on Zn and 0.15 on Zn.", "energy_eV": {"HSE06": 8256.011}, "of_which_Kumagai_Oba_correction_eV": 0}, {"method": "HSE06", "charge": -1, "stable_for_fermi_levels_eV": [1.97, 2.42], "net_spin_μB": 0, "structure": "One Zn lies between the sites, with 1 Al at 2.52 Å, 3 Se at 2.56 to 3.14 Å and 2 Zn at 3.24 to 3.25 Å. One Al lies 0.45 Å from a 4-fold site of Zn, with 3 Se at 2.45 to 2.56 Å and 1 Zn at 2.52 Å. A 4-fold site of Zn is empty, 1.08 Å from the Zn and 3.60 Å from the Al. A 4-fold site of Se is empty, 1.71 Å from the Zn and 2.26 Å from the Al. The two empty sites are 2.45 Å apart. Those two atoms are 2.52 Å apart. Of the host's other atoms, these have drawn together: Zn–Zn from 4.01 to 2.51 Å.", "energy_eV": {"HSE06": 8257.74}, "of_which_Kumagai_Oba_correction_eV": 0.183, "nearest_atoms": ["Zn -0.42 -0.41 -0.33", "Al 1.36 1.36 -0.49", "Zn -0.72 1.05 2.55", "Zn 1.06 -0.72 2.56", "Se -2.42 -2.42 1.04", "Se 0.24 -2.50 -1.66", "Se -2.50 0.24 -1.66", "Se 3.12 0.26 -1.80", "Se 0.26 3.12 -1.80", "Se 2.85 2.85 0.98"]}], "search": {"charges_tried": [-3, -2, -1, 0, 1, 2, 3, 4, 5], "r2SCAN_relaxations_in_the_small_cell": 332, "r2SCAN_relaxations_in_the_main_cell": 44, "HSE06_relaxations": 17}, "host_crystal": {"lattice": "relaxed in r²SCAN", "primitive_cell_Å": ["2.8330 -2.8330 0.0000", "-2.8330 0.0000 -2.8330", "2.8330 2.8330 0.0000"], "atoms_Å": ["Zn 0.0000 0.0000 0.0000", "Se 1.4165 -1.4165 -1.4165"], "static_permittivity_in_r2SCAN_xx_yy_zz": [9.5, 9.5, 9.5], "supercells": {"small": {"atoms": 64, "nearest_image_Å": 11.3}, "main": {"atoms": 216, "nearest_image_Å": 17.0, "matrix": [[-3, 0, 3], [-3, 0, -3], [-3, -6, -3]], "k_point": [0.23, -0.23, -0.25]}, "large": {"atoms": 440, "nearest_image_Å": 23.7}}}, "notes_on_the_results": {"notes_with_values_in_HSE06_unless_they_name_another_method": ["Al_Zn–v_Se(0) has more of the host's atoms off their sites than at +3, so its further carriers may be held by the rearranged host as much as by the defect.", "Al_Zn–v_Se(-1) has more of the host's atoms off their sites than at +3, so its further carriers may be held by the rearranged host as much as by the defect."]}, "run_times": ["search of many r²SCAN relaxations, four at a time, in the small cell, 14 runs (63 to 64 atoms): 698 to 2,126 s each on 16 vCPUs (AMD EPYC).", "r²SCAN relaxation, in the main cell: 73 s on 32 vCPUs (AMD EPYC).", "r²SCAN relaxation, in the main cell, 45 runs: 7 to 27 s each on one H100.", "HSE06 band edges, in the primitive cell (2 atoms): 11 s on 32 vCPUs (AMD EPYC).", "r²SCAN band edges, in the primitive cell, 2 runs (2 atoms): 5 to 31 s each on 32 vCPUs (AMD EPYC).", "HSE06 relaxation, in the main cell, 18 runs: 16 to 67 s each on one H100.", "r²SCAN relaxation, in the large cell, 4 runs: 13 to 23 s each on one H100."]}